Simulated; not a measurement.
{"formula": "Ra2MnZn2As2O2", "space_group": "I4/mmm", "property": "electric field gradients and quadrupole couplings", "method": {"name": "r²SCAN", "program": "dft", "known_error": "In our tests on 74 crystals, none a known magnet or with a U, 83 quadrupole couplings lay typically 10% from the measured ones, but small ones can be far off, and in four salts with nearly degenerate d orbitals Fe's Mössbauer splittings were mostly 1.6 to 3 times too large."}, "notes": ["The gradients are for atoms at rest. Vzz is the tensor's principal value of largest size. A coupling is the size of eQVzz/h, for the isotope's tabulated quadrupole moment Q (Stone, IAEA, INDC(NDS)-0833, 2021).", "We haven't compared a gradient at Ra with measurement, so the known error doesn't cover it.", "The gradients are those of the magnetic state, whose order, uneven filling of the orbitals or slight distortion can give a site a gradient or an asymmetry that the structure's symmetry forbids. Where it makes a site's atoms differ, the largest is given. An NQR line leaves out the hyperfine field of that order, which would split it.", "The values leave out spin–orbit coupling.", "The remaining notes are on the crystal's structure and ground state.", "Nearly all the compounds of Ra from which the hull is built are copies of like elements' compounds, so a missing competing phase is likelier than usual.", "r²SCAN can give a metal moments that are too large, or that the real one lacks, and can choose the wrong order."], "caution": "Some of these results are doubtful; see the notes after them.", "values": {"sites": {"Ra": {"Vzz_1e21_V_per_m2": -5.96, "asymmetry": 0.0}, "Mn": {"Vzz_1e21_V_per_m2": 14.0, "asymmetry": 0.0, "isotope": "55Mn", "quadrupole_coupling_size_MHz": 112, "highest_NQR_line_MHz": 33.5}, "Zn": {"Vzz_1e21_V_per_m2": -0.48, "asymmetry": 0.0, "isotope": "67Zn", "quadrupole_coupling_size_MHz": 1.42, "highest_NQR_line_MHz": 0.427}, "As": {"Vzz_1e21_V_per_m2": 0.64, "asymmetry": 0.0, "Vzz_axis": "along c", "isotope": "75As", "quadrupole_coupling_size_MHz": 4.84, "highest_NQR_line_MHz": 2.42}, "O": {"Vzz_1e21_V_per_m2": 5.27, "asymmetry": 0.73, "isotope": "17O", "quadrupole_coupling_size_MHz": 3.26, "highest_NQR_line_MHz": 0.903}}}, "structure": {"cell": {"a": 4.264, "c": 20.195}, "sites": [["Ra", "4e", 0, 0, 0.4073], ["Mn", "2a", 0, 0, 0], ["Zn", "4d", 0, 0.5, 0.25], ["As", "4e", 0, 0, 0.1786], ["O", "4c", 0, 0.5, 0]], "relaxed_in": "r²SCAN", "starting_structure": "a guess, made by putting other elements into another crystal's structure, with its cell estimated from like compounds, by learned potentials and a fit to DFT's volumes"}, "ground_state": {"method": "r²SCAN", "program": "dft", "energy_above_hull_meV_per_atom": 9, "magnetic_order": "antiferromagnetic", "kind_of_order_is_decided_in_this_method": false}, "notes_on_the_results": {"notes": ["At As, a coarser mesh of k-points changes the gradient by 19%.", "By Löwdin's projections, As's p orbital along the axis of Vzz holds 1.47 electrons, and the two across it 1.45 each on average. These counts move charge from anions to cations, so they compare only between sites with like neighbours, and to about 0.03 electron. In our tests an imbalance of under 0.2 electron followed the gradient poorly.", "At Ra, Mn, Zn and O, a coarser mesh of k-points may change the gradient by up to a quarter, or by 0.04 × 10²¹ V/m² where it is small.", "The remaining notes are on the crystal's structure and ground state.", "The magnetic order is undecided, since the lowest states are too close to rank with confidence."]}, "run_times": {"this_property": ["r²SCAN single point with electric field gradients, 2 runs (18 atoms, spin-polarised): 57 s (256 k-points) and 73 s (512 k-points) on 16 vCPUs (Intel Xeon).", "r²SCAN single point (18 atoms, 256 k-points, spin-polarised): 17 s on 16 vCPUs (AMD EPYC).", "Together these used 39 vCPU-minutes."]}}